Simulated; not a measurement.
{"formula": "YZrCu2", "space_group": "P4/mmm", "property": "electric field gradients and quadrupole couplings", "method": {"name": "r²SCAN", "program": "dft", "known_error": "In our tests on 74 crystals, none a known magnet or with a U, 83 quadrupole couplings lay typically 10% from the measured ones, but small ones can be far off, and in four salts with nearly degenerate d orbitals Fe's Mössbauer splittings were mostly 1.6 to 3 times too large."}, "notes": ["The gradients are for atoms at rest. Vzz is the tensor's principal value of largest size. A coupling is the size of eQVzz/h, for the isotope's tabulated quadrupole moment Q (Stone, IAEA, INDC(NDS)-0833, 2021).", "The gradients are those of the magnetic state, whose order, uneven filling of the orbitals or slight distortion can give a site a gradient or an asymmetry that the structure's symmetry forbids. Where it makes a site's atoms differ, the largest is given. An NQR line leaves out the hyperfine field of that order, which would split it."], "caution": "Some of these results are doubtful; see the notes after them.", "structure": {"cell": {"a": 3.356, "c": 6.749}, "sites": [["Y", "1a", 0, 0, 0], ["Zr", "1b", 0, 0, 0.5], ["Cu", "2h", 0.5, 0.5, 0.2851]], "relaxed_in": "r²SCAN", "starting_structure": "a calculated one from the Alexandria database"}, "values": {"sites": {"Y": {"Vzz_1e21_V_per_m2": -5.63, "asymmetry": 0.0}, "Zr": {"Vzz_1e21_V_per_m2": 7.08, "asymmetry": 0.0, "isotope": "91Zr", "quadrupole_coupling_size_MHz": 30.1, "highest_NQR_line_MHz": 9.04}, "Cu": {"Vzz_1e21_V_per_m2": -0.31, "asymmetry": 0.0, "Vzz_axis": "along c (towards a neighbouring Cu)", "isotope": "63Cu", "quadrupole_coupling_size_MHz": 1.65, "highest_NQR_line_MHz": 0.824}}}, "ground_state": {"method": "r²SCAN", "program": "dft", "energy_above_hull_meV_per_atom": 53, "magnetic_order": "antiferromagnetic", "kind_of_order_is_decided_in_this_method": false}, "notes_on_the_results": {"notes": ["By Löwdin's projections, Cu's d orbitals hold 9.66 electrons, and dxy + dx²−y² − (dxz + dyz)/2 − dz² is +0.01, with z along the axis of Vzz. These counts move charge from anions to cations, so they compare only between sites with like neighbours, and to about 0.03 electron. A positive imbalance makes Vzz more positive, but uneven p orbitals, which aren't counted, often outweigh it.", "At Y and Zr, a coarser mesh of k-points may change the gradient by up to a quarter, or by 0.04 × 10²¹ V/m² where it is small.", "The remaining notes are on the crystal's structure and ground state.", "The magnetic order is undecided, since the lowest states are too close to rank with confidence. DFT often gives a metal weak moments that the real one lacks, so this one's may not be real."]}, "run_times": {"this_property": ["r²SCAN single point with electric field gradients, 2 runs (8 atoms, spin-polarised): 27 s (1,176 k-points) and 31 s (2,592 k-points) on 16 vCPUs (AMD EPYC).", "r²SCAN single point (8 atoms, 1,452 k-points, spin-polarised): 32 s on 16 vCPUs (AMD EPYC).", "Together these used 24 vCPU-minutes."]}}